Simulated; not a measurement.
{"formula": "BaTi5O11", "space_group": "P2_1/c", "property": "point defect", "of": {"defect": "interstitial Ti"}, "method": {"name": "HSE06 supercell at one k-point, with the atoms relaxed from where r²SCAN left them after a search in PBEsol, and corrected for its size, with r²SCAN's changes of energy in a larger supercell of 272 atoms", "program": "VASP 6.6.1, with our DFT code for the band gap and the permittivities, and pydefect 0.10.1 for the correction", "known_error": "This sort of defect wasn't checked systematically, but donors' levels deeper than 0.1 eV were 0.3 eV from measured ones on average, and anion vacancies' 0.5 eV; those tests had no larger supercell and no relaxation in the hybrid."}, "notes": ["Charges from +4 to 0 were calculated, in a supercell of 136 atoms whose images lie 9.9 Å apart. There, at one mean-value k-point, away from Γ, VASP relaxed 101 defect structures with PBEsol, and then, with r²SCAN, the best at each charge that the defect held. A relaxation stops, often at its first step in the second functional, once it is predicted to gain under 4 meV more in the first or 8 meV in the second, and that gain is counted. One that runs out of steps may have up to 50 meV left. The size correction (after Kumagai and Oba) uses a static permittivity of 41 to 60 by axis.", "Each charge's spin was chosen at a k-point that splits degenerate levels, and in PBEsol unless another came close there, so a higher one may be the true one. Only its likeliest places were calculated, so a lower one may have been missed. Only the nearest neighbours are listed, so longer bonds may be left out.", "In such a compound of Ti, HSE06's gap may be too wide as well as too narrow, and the levels' depths err with it.", "The remaining notes are on the crystal's structure and ground state.", "In a wide-gap oxide of Ti, V, Nb, Ta, Mo or W, the gap in r²SCAN is typically 0 to 15% below the measured edge of absorption, by our tests."], "caution": "Some of these results are doubtful; see the notes after them.", "values": {"host_band_gap_eV": 4.37, "stable_charges": null, "transition_levels": [{"charges": "+4/+3", "above_valence_band_eV": 3.25, "below_conduction_band_eV": 1.11}, {"charges": "+3/+1", "above_valence_band_eV": null, "below_conduction_band_eV": null}, {"charges": "+1/0", "above_valence_band_eV": 4.17, "below_conduction_band_eV": 0.19}], "capture_of_a_carrier": {"charge_before": 3, "captures": "hole", "zero_phonon_line_eV": 3.25, "relaxation_energy_eV": 1.12, "mean_phonon_energy_meV": 80, "huang_rhys_factor": 14.0, "classical_barrier_to_nonradiative_capture_eV": 1.01, "emission_peak_if_radiative_eV": 2.13, "emission_width_at_300_K_eV": 0.74}}, "structure": {"cell": {"a": 7.545, "b": 14.091, "c": 9.939, "beta": 130.28}, "sites": [["Ba", "4e", 0.0344, 0.0823, 0.2346], ["Ti", "4e", 0.0239, 0.661, 0.6559], ["Ti", "4e", 0.2395, 0.1758, 0.6894], ["Ti", "4e", 0.295, 0.6611, 0.0512], ["Ti", "4e", 0.4764, 0.5095, 0.7314], ["Ti", "4e", 0.4906, 0.1743, 0.07], ["O", "4e", 0.0195, 0.6037, 0.84], ["O", "4e", 0.0123, 0.7477, 0.0063], ["O", "4e", 0.2114, 0.5716, 0.6713], ["O", "4e", 0.2346, 0.2394, 0.8709], ["O", "4e", 0.2474, 0.0871, 0.0254], ["O", "4e", 0.2666, 0.7412, 0.8749], ["O", "4e", 0.2809, 0.0833, 0.5835], ["O", "4e", 0.2991, 0.5909, 0.2281], ["O", "4e", 0.4799, 0.2412, 0.2428], ["O", "4e", 0.4988, 0.0979, 0.9119], ["O", "4e", 0.5063, 0.5745, 0.1065]], "relaxed_in": "r²SCAN", "starting_structure": "a measured one from the Crystallography Open Database"}, "ground_state": {"method": "r²SCAN", "program": "our DFT code", "energy_above_hull_meV_per_atom": 1, "magnetic_order": "none"}, "notes_on_the_results": {"notes": ["VASP then relaxed the perfect cell and five of the defect's structures in HSE06, on the same lattice. The perfect cell's atoms moved by up to 0.05 Å, which gained 0.20 eV, and the defect's structures were given the same moves beforehand. The valence-band top is the perfect cell's highest level, moved by r²SCAN's step from its k-point to the true top. The gap of 4.37 eV is HSE06's by our DFT code on r²SCAN's structure, plus the 0.08 eV by which relaxing widened it at the cell's k-point.", "At a charge of +2 it was run only without spin, between two states that have spin. So a lower state there may have been missed, and the level that skips it isn't settled.", "With r²SCAN, VASP also relaxed the states that are stable or nearly so in a larger supercell, of 272 atoms whose images lie 15.3 Å apart, and corrected them likewise. That changed their energies by −0.10 eV at +4, −0.04 eV at +3, −0.01 eV at +2, 0.00 eV at +1 and +0.03 eV at 0. HSE06 wasn't run in that cell, and its energies at those charges are given the same changes.", "As the Fermi level rises through the gap, the defect's charge seems to go from +4 to +3, then +1, then 0. (+4/+3) lies 3.25 eV above the valence-band top and 1.11 eV below the conduction-band bottom. (+3/+1) isn't settled, and came out 3.89 eV above the valence-band top and 0.48 eV below the conduction-band bottom. It takes more than one electron at once (negative U), and there the charge +2 lies 0.29 eV higher. (+1/0) lies 4.17 eV above the valence-band top and 0.19 eV below the conduction-band bottom. No negative state was found to be stable in the gap.", "Counting from the valence-band top, the study from r²SCAN's energies, in HSE06's gap of 4.29 eV on r²SCAN's structure, has (+4/+3) at 3.37 eV; (+3/+1) at 3.69 eV; (+1/0) at 3.76 eV.", "At a charge of +4, it has 6 O at 1.92 to 2.11 Å. At a charge of +3, with one unpaired electron and 90% of the atoms' spin on one Ti, it has 6 O at 1.96 to 2.13 Å. At a charge of +1, with one unpaired electron and 84% of the atoms' spin on three Ti, it has 6 O at 1.91 to 2.23 Å. At a charge of 0, it has 6 O at 1.92 to 2.24 Å.", "At a charge of +2 it can rearrange, but the best such structure that was found misses being stable by 0.29 eV where it comes nearest: it has 6 O at 1.93 to 2.25 Å.", "The defect's own relaxation in HSE06 gained 0.09 eV at +4, 0.04 eV at +3, 0.12 eV at +2, 0.22 eV at +1 and 0.23 eV at 0.", "At a charge of +3 the defect can capture a hole from the valence-band top, which frees 3.25 eV. The atoms then move, by 1.5 amu^½ Å in mass-weighted distance, and give 1.12 eV to phonons, so the emission peaks at 2.13 eV. Of that relaxation, 0.35 eV is the correction for the cell's size, mostly for the ions' polarisation beyond it. The motion and its forces are only those within the cell. By the forces that set off that motion, the phonons' mean energy is 80 meV, and so the Huang–Rhys factor is 14. That makes the band 0.71 eV wide at half its height in the cold, and 0.74 eV at 300 K. The two states' parabolas cross 1.0 eV up, which is the classical barrier to capture without light. Any error in HSE06's gap passes into these energies. Stiff modes rule the phonons' mean energy, so the Huang–Rhys factor is a lower bound. This isn't the light of a transition within Ti's own d or f shells, which wasn't calculated. In our one test, HSE06 put the emission of C in GaN 0.6 eV too low.", "Where Ti has a partly filled d or f shell, its levels are less sure, since its starting structures and spins come from semilocal functionals, and a hybrid too can misplace such a shell. No run was made at a negative charge, since the search stops where PBEsol shows no level of the defect's own for more electrons, so such a state isn't ruled out."]}, "run_times": {"this_property": ["Our DFT code, r²SCAN single point (68 atoms, 12 k-points): 27 s on 4 vCPUs (Intel Xeon 6975P-C).", "Our DFT code, HSE06 single point with band energies (68 atoms, 8 k-points, bands at 4 k-points): 9.8 min on 32 vCPUs (Intel Xeon).", "Our DFT code, r²SCAN single point with band energies (68 atoms, 24 k-points, bands at 4 k-points): 56 s on 4 vCPUs (AMD EPYC 9R45).", "Our DFT code, r²SCAN DFPT Γ-point phonons, permittivity and Born charges with their ground state (68 atoms, 12 k-points, further k-points of its own for the field's response): 8.8 min on 16 vCPUs (AMD EPYC).", "pydefect, finite-size charge corrections, 86 runs: 2 to 5 s each on 4 vCPUs, summing to 4.0 min.", "Its runs, timed or not, include those on the perfect crystal, and the semilocal search for the defect's structures."]}}